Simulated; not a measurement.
{"material": "amorphous SiO₂/largely crystalline HfO₂ with an oxide layer of 75% Gd and 25% Be", "family": "dipole layers between amorphous silica and largely crystalline hafnia", "design": {"dopant": "Be", "codopant": "Gd", "share": 75}, "added_cations_1e14_per_cm2": {"Be": 1.81, "Gd": 5.44}, "method": "Learned potentials made this structure. NEP89 quenched the two films, and PET-MAD relaxed them, and then, with every mass set to 25 u, melted the middle of the stack at 5000 K, held it at 3200 K for 4.5 ps, cooled it to 1400 K in 9 ps and then to 100 K, and relaxed it. r²SCAN in VASP at 420 eV (PAW, Γ point, dipole correction) then relaxed it for up to 12 steps, towards 0.12 eV/Å. Atoms tagged 0 stayed where the potentials put them, and those tagged 2 moved as one body. A threshold shift is the vacuum step of a blank, which is the same stack with a layer of HfO₂, less this stack's. The learned potential is poor for open 4f shells, so it melted Y in place of Gd, and only the DFT relaxation tells the two apart. There Gd is trivalent, with its 4f electrons held in the core, so their levels are left out of the gap. Our DFT code has no PAW file of Eu, Gd or Yb with 4f in the core, so VASP calculated these cells. The undoped ones are our DFT code's.", "check_against_measurements": "This method missed its check: for six elements, differences between mean shifts were 0.32 V off, where 0.25 was allowed and predicting no change gives 0.44. That supports a large change's direction, and not its size. The other quantities are unchecked. No measured shift was compared for Be. Measured with Gd alone, in other stacks: about −0.35 V from a cap of unknown dose, though +0.11 V without the gate's silicon overlayer (Caraveo-Frescas et al., Applied Physics Letters, 2012).", "limits": "There is no silicon channel, gate metal or fixed charge, and the layer was put at the interface by hand. The potentials have no explicit long-range electrostatics. PET-MAD's energies favour large dipoles more than r²SCAN's do, so it probably exaggerates differences between layers. The slab's free faces can set its gap. The melt's height is fixed by an assumed volume for each oxide, which the added thickness mostly repeats.", "note": "This is one small glass. Its step scatters from glass to glass by 0.6 to 1.2 V, depending on the layer, so only the mean of many is a prediction. A state's shares are of its weight inside VASP's PAW spheres, and another division would give other shares.", "zero_of_the_shifts": "The blank only adds HfO₂ to HfO₂, which should shift nothing, yet its vacuum step lies 0.26 ± 0.05 V from that of the stack with no layer, for an unknown cause. So the zero of these shifts is unsure by about that much, and those from the blank were mostly more negative than the measured ones.", "threshold_shift_of_all_cells_V": {"mean": -0.339, "standard_error": 0.062, "cells": 125, "mean_from_the_stack_with_no_layer": -0.072}, "r2SCAN": {"vacuum_step_hafnia_less_silica_eV": -1.035, "slab_gap_eV": 4.47, "highest_filled_state_shares": {"Si": 0.0, "O": 0.9, "Hf": 0.02, "Gd": 0.08, "Be": 0.0}, "lowest_empty_state_shares": {"Si": 0.0, "O": 0.15, "Hf": 0.85, "Gd": 0.0, "Be": 0.0}, "threshold_shift_V": -0.581, "largest_force_left_eV_per_angstrom": 0.272, "dopants": {"Be": {"effective_coordination_number": 2.53, "oxygen_bond_angstrom": 1.552, "share_of_its_oxygens_on_Si": 1.0, "share_of_its_oxygens_on_Hf": 0.0}, "Gd": {"effective_coordination_number": 5.14, "oxygen_bond_angstrom": 2.281, "share_of_its_oxygens_on_Si": 0.38, "share_of_its_oxygens_on_Hf": 0.58}}, "Si_O_Si_bridges": 40, "oxygens_on_one_Si": 16, "O_O_bonds": 0}, "structure_from_the_learned_potentials": {"cell_angstrom": [10.5, 10.5, 29.0], "elements": "Si O Si O O O O O O Si O O O O Si Si O Si O Si O O O O Si O Si Si O O Si O O Si Si Si O O O Si O Si O O O Si Si Si Si O O O O O O O O O O O Si Si O O Si O O Si O O O O Hf O O O O O O O O O O O Hf Hf Hf O Hf O O O O O Hf Hf O O Hf O Hf O O O Hf O O O O Hf Hf O O Hf O O O O Hf Hf O O Hf Hf O O Hf O O Hf O O O Hf Hf O O O Hf O Hf O Hf O O O O O Gd O Gd O Be O O Be Gd Gd Gd Gd O O O", "tags": "1110101011001010111000011000011000001001101011011110011011100010000111001111212221121112122211122121222212112221222121112112111221111221122122221111111111111111111", "positions_angstrom": [[9.308, 0.462, 16.275], [10.487, 1.027, 10.446], [2.274, 8.644, 11.825], [9.895, 1.526, 6.263], [3.051, 4.021, 12.271], [2.95, 8.216, 5.541], [6.029, 8.744, 17.987], [3.954, 6.67, 8.966], [8.97, 3.557, 12.661], [0.267, 0.66, 12.04], [7.539, 0.433, 5.494], [5.524, 9.154, 5.466], [1.376, 7.266, 11.826], [8.316, 4.594, 7.906], [6.383, 9.474, 10.877], [4.426, 3.384, 8.789], [1.126, 1.932, 12.69], [7.19, 4.758, 9.068], [2.1, 2.505, 10.37], [0.412, 2.685, 6.806], [1.203, 8.597, 7.452], [1.874, 0.763, 8.43], [1.94, 2.366, 6.39], [6.909, 6.256, 9.742], [6.503, 6.55, 11.303], [10.326, 4.081, 6.241], [7.068, 9.426, 5.936], [8.041, 10.284, 8.536], [0.317, 2.795, 8.435], [5.447, 8.71, 9.845], [2.518, 2.19, 16.594], [9.375, 7.399, 7.486], [2.1, 6.208, 7.035], [9.219, 7.242, 5.869], [4.06, 9.236, 6.196], [2.875, 1.327, 7.24], [1.171, 2.925, 16.22], [3.12, 4.274, 8.46], [8.546, 5.795, 5.544], [8.664, 4.684, 11.623], [9.425, 0.387, 12.838], [1.636, 7.568, 6.262], [6.673, 8.124, 11.814], [5.764, 4.244, 8.436], [7.824, 4.001, 10.367], [2.445, 2.565, 11.973], [8.265, 1.59, 6.372], [4.063, 8.282, 9.216], [0.503, 6.671, 10.595], [4.725, 3.025, 10.421], [7.703, 9.996, 10.074], [0.289, 7.352, 5.336], [3.415, 0.221, 6.197], [9.874, 5.632, 11.091], [2.922, 8.742, 10.285], [9.588, 9.929, 8.2], [7.593, 5.799, 12.324], [8.157, 9.781, 16.307], [7.739, 6.514, 15.244], [7.849, 1.303, 7.95], [10.303, 8.498, 8.25], [2.657, 5.803, 8.51], [1.469, 5.88, 9.576], [7.112, 9.356, 7.568], [8.732, 4.411, 6.363], [4.313, 8.902, 7.747], [8.168, 8.371, 5.335], [1.026, 1.745, 9.444], [5.725, 0.311, 11.492], [10.405, 7.949, 9.771], [4.19, 2.051, 7.886], [7.878, 3.098, 5.87], [4.284, 9.813, 17.987], [7.747, 3.207, 19.826], [0.749, 5.982, 19.853], [3.69, 1.741, 15.574], [0.752, 4.24, 23.664], [8.671, 1.717, 15.53], [4.253, 4.241, 23.664], [0.753, 9.49, 23.665], [9.505, 1.831, 21.655], [4.221, 0.691, 19.85], [0.235, 10.177, 16.174], [7.753, 9.489, 23.664], [7.68, 9.848, 18.362], [4.401, 4.752, 18.43], [5.972, 7.392, 19.568], [4.254, 9.489, 23.664], [2.44, 7.293, 19.5], [6.004, 9.806, 21.845], [6.002, 1.833, 21.655], [9.504, 9.806, 21.844], [6.025, 5.974, 18.128], [6.107, 0.887, 14.273], [7.746, 4.719, 18.417], [2.502, 8.339, 23.235], [4.25, 7.049, 23.602], [6.531, 3.752, 14.64], [9.504, 3.09, 23.237], [2.849, 6.013, 17.845], [4.254, 5.674, 22.134], [7.756, 4.24, 23.665], [7.756, 7.048, 23.605], [4.255, 1.799, 23.612], [9.571, 7.286, 19.576], [2.503, 4.558, 21.846], [0.821, 6.638, 16.007], [9.548, 8.739, 18.107], [9.504, 4.554, 21.842], [6.004, 3.089, 23.238], [9.504, 8.338, 23.236], [7.657, 0.664, 19.957], [0.754, 7.048, 23.609], [4.255, 0.427, 22.139], [2.498, 7.085, 21.651], [4.233, 5.963, 20.046], [0.754, 1.799, 23.61], [2.38, 8.713, 17.87], [6.309, 5.646, 14.313], [0.769, 9.922, 18.273], [2.505, 1.837, 21.657], [9.326, 3.584, 17.915], [9.604, 2.265, 19.461], [2.504, 3.091, 23.239], [0.792, 0.724, 19.91], [7.747, 8.412, 19.812], [2.592, 2.126, 19.565], [6.005, 4.557, 21.847], [6.004, 7.082, 21.653], [6.013, 2.042, 19.542], [4.189, 8.451, 19.593], [4.323, 3.288, 19.891], [4.637, 6.172, 15.177], [7.755, 0.424, 22.137], [0.753, 5.676, 22.135], [2.398, 0.919, 17.764], [3.298, 8.694, 13.07], [7.754, 1.798, 23.607], [0.755, 0.426, 22.138], [0.796, 8.509, 19.811], [7.756, 5.673, 22.135], [9.507, 7.082, 21.653], [6.004, 8.339, 23.235], [2.505, 9.81, 21.848], [9.204, 6.167, 17.851], [5.182, 5.711, 11.797], [3.65, 1.482, 12.287], [1.264, 9.89, 12.002], [2.961, 7.364, 15.84], [6.065, 3.472, 17.897], [0.697, 4.752, 17.47], [4.048, 9.386, 16.024], [4.314, 4.418, 11.557], [0.915, 3.226, 19.384], [3.181, 3.254, 17.696], [4.797, 1.554, 11.268], [9.355, 7.628, 16.079], [4.177, 0.029, 14.026], [8.013, 1.826, 13.479], [5.954, 2.142, 15.96], [5.973, 0.784, 17.868], [7.818, 5.905, 20.045], [9.411, 0.835, 17.962]]}, "structure_after_r2SCAN": {"cell_angstrom": [10.5, 10.5, 29.0], "elements": "Si O Si O O O O O O Si O O O O Si Si O Si O Si O O O O Si O Si Si O O Si O O Si Si Si O O O Si O Si O O O Si Si Si Si O O O O O O O O O O O Si Si O O Si O O Si O O O O Hf O O O O O O O O O O O Hf Hf Hf O Hf O O O O O Hf Hf O O Hf O Hf O O O Hf O O O O Hf Hf O O Hf O O O O Hf Hf O O Hf Hf O O Hf O O Hf O O O Hf Hf O O O Hf O Hf O Hf O O O O O Gd O Gd O Be O O Be Gd Gd Gd Gd O O O", "tags": "1110101011001010111000011000011000001001101011011110011011100010000111001111212221121112122211122121222212112221222121112112111221111221122122221111111111111111111", "positions_angstrom": [[9.55, 0.513, 15.94], [10.608, 0.927, 10.461], [2.376, 8.548, 11.859], [9.895, 1.526, 6.263], [3.078, 4.046, 12.281], [2.95, 8.216, 5.541], [6.284, 8.764, 17.637], [3.954, 6.67, 8.966], [9.194, 3.644, 12.556], [0.431, 0.585, 12.054], [7.539, 0.433, 5.494], [5.524, 9.154, 5.466], [1.369, 7.262, 11.825], [8.316, 4.594, 7.906], [6.394, 9.417, 10.819], [4.426, 3.384, 8.789], [1.18, 1.916, 12.686], [7.191, 4.747, 9.052], [2.086, 2.58, 10.36], [0.412, 2.685, 6.806], [1.203, 8.597, 7.452], [1.874, 0.763, 8.43], [1.94, 2.366, 6.39], [6.962, 6.256, 9.698], [6.5, 6.56, 11.237], [10.326, 4.081, 6.241], [7.068, 9.426, 5.936], [8.041, 10.284, 8.536], [0.317, 2.795, 8.435], [5.583, 8.539, 9.759], [2.716, 2.192, 16.208], [9.375, 7.399, 7.486], [2.1, 6.208, 7.035], [9.219, 7.242, 5.869], [4.06, 9.236, 6.196], [2.875, 1.327, 7.24], [1.374, 2.933, 15.852], [3.12, 4.274, 8.46], [8.546, 5.795, 5.544], [8.713, 4.71, 11.538], [9.589, 0.245, 12.811], [1.636, 7.568, 6.262], [6.682, 8.117, 11.821], [5.764, 4.244, 8.436], [7.82, 3.976, 10.351], [2.466, 2.598, 11.962], [8.265, 1.59, 6.372], [4.124, 8.255, 9.207], [0.513, 6.713, 10.567], [4.742, 3.018, 10.395], [7.715, 10.016, 10.083], [0.289, 7.352, 5.336], [3.415, 0.221, 6.197], [9.827, 5.725, 10.967], [3.058, 8.715, 10.348], [9.588, 9.929, 8.2], [7.611, 5.795, 12.236], [8.396, 9.832, 15.955], [7.976, 6.374, 15.135], [7.849, 1.303, 7.95], [10.303, 8.498, 8.25], [2.657, 5.803, 8.51], [1.477, 5.905, 9.574], [7.112, 9.356, 7.568], [8.732, 4.411, 6.363], [4.313, 8.902, 7.747], [8.168, 8.371, 5.335], [1.048, 1.755, 9.448], [5.574, 0.194, 11.347], [10.451, 8.018, 9.778], [4.19, 2.051, 7.886], [7.878, 3.098, 5.87], [4.542, 9.803, 17.683], [7.998, 3.233, 19.435], [0.996, 5.995, 19.472], [3.85, 1.71, 15.165], [1.002, 4.248, 23.246], [8.876, 1.8, 15.28], [4.503, 4.248, 23.246], [1.003, 9.497, 23.246], [9.755, 1.839, 21.237], [4.443, 0.693, 19.462], [0.483, 10.242, 15.814], [8.003, 9.496, 23.246], [7.926, 9.868, 18.006], [4.648, 4.789, 17.997], [6.235, 7.39, 19.174], [4.504, 9.497, 23.246], [2.683, 7.295, 19.105], [6.254, 9.814, 21.426], [6.252, 1.841, 21.237], [9.754, 9.814, 21.426], [6.278, 5.986, 17.741], [6.312, 0.85, 13.958], [8.006, 4.738, 18.019], [2.753, 8.346, 22.817], [4.5, 7.056, 23.184], [6.747, 3.687, 14.308], [9.754, 3.097, 22.819], [3.066, 6.009, 17.49], [4.504, 5.682, 21.716], [8.006, 4.247, 23.247], [8.006, 7.055, 23.187], [4.505, 1.807, 23.193], [9.821, 7.305, 19.188], [2.753, 4.566, 21.428], [1.072, 6.719, 15.693], [9.792, 8.773, 17.743], [9.754, 4.561, 21.424], [6.254, 3.096, 22.82], [9.754, 8.346, 22.818], [7.911, 0.69, 19.574], [1.004, 7.055, 23.19], [4.505, 0.435, 21.721], [2.748, 7.092, 21.233], [4.494, 5.959, 19.637], [1.004, 1.806, 23.192], [2.634, 8.741, 17.514], [6.537, 5.586, 14.19], [1.02, 9.936, 17.905], [2.755, 1.844, 21.238], [9.585, 3.604, 17.566], [9.867, 2.289, 19.087], [2.754, 3.098, 22.821], [1.035, 0.726, 19.526], [8.004, 8.423, 19.428], [2.859, 2.15, 19.174], [6.255, 4.564, 21.428], [6.254, 7.09, 21.234], [6.283, 2.094, 19.162], [4.439, 8.433, 19.223], [4.573, 3.305, 19.461], [4.874, 6.032, 15.076], [8.005, 0.432, 21.719], [1.003, 5.684, 21.717], [2.604, 0.95, 17.39], [3.398, 8.426, 13.103], [8.004, 1.805, 23.188], [1.005, 0.434, 21.72], [1.042, 8.511, 19.416], [8.006, 5.681, 21.717], [9.757, 7.089, 21.235], [6.254, 8.347, 22.816], [2.755, 9.818, 21.429], [9.473, 6.188, 17.49], [5.186, 5.72, 11.69], [3.67, 1.506, 12.181], [1.529, 9.895, 12.1], [3.202, 7.402, 15.409], [6.336, 3.502, 17.518], [0.956, 4.794, 17.081], [4.338, 9.422, 15.728], [4.32, 4.442, 11.548], [1.194, 3.22, 18.998], [3.483, 3.241, 17.249], [4.782, 1.552, 11.161], [9.609, 7.657, 15.732], [4.368, -0.028, 13.746], [8.201, 1.839, 13.251], [6.047, 2.131, 15.66], [6.207, 0.793, 17.543], [8.06, 5.92, 19.64], [9.661, 0.85, 17.623]]}, "run_times": ["melt and quench of 2 cells with the learned potential PET-MAD, 64 runs (163 atoms): 2,070 to 7,181 s each on 4 vCPUs (AMD EPYC, Intel Xeon).", "r²SCAN relaxation in VASP, 127 runs (163 atoms): 736 to 7,932 s each on 16 vCPUs (AMD EPYC, Intel Xeon).", "HSE06 single point in VASP, 4 runs (163 atoms): 1,262 to 3,246 s each on 16 vCPUs (AMD EPYC)."]}